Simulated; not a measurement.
{"formula": "HfCrRh14", "space_group": "P4/mmm", "property": "Bader charges", "method": {"name": "r²SCAN, with Bader's analysis of the density", "program": "our DFT code", "known_error": "In our tests on over 100 crystals, our DFT code's and VASP's mean charges of an element differed by 0.01 e in the median, and by about 0.3 e at most, in perchlorates, where our DFT code's match a calculation with all the electrons."}, "notes": ["Sites are numbered by element in the order of the structure's list, and are given only where an element's atoms differ by 0.05 e or more.", "A Bader charge is not an oxidation state: in a salt it's usually smaller, and in an alloy it also counts how the atoms share the space.", "Our own script averages the atoms' charges, and gives any maximum of the density on a bond between two like atoms of a non-metal or metalloid to those atoms.", "Electrons between the atoms, as in an electride, count as an atom's unless the density has a maximum there.", "The values leave out spin–orbit coupling.", "The remaining notes are on the crystal's structure and ground state.", "r²SCAN puts the magnetic metals Cr, Fe and Co too low in energy beside many of their compounds, so one that has been made can seem unstable, most of all where that element is among its competing phases.", "r²SCAN can give a metal moments that are too large, or that the real one lacks, and can choose the wrong order."], "structure": {"cell": {"a": 5.405, "c": 7.695}, "sites": [["Hf", "1a", 0, 0, 0], ["Cr", "1c", 0.5, 0.5, 0], ["Rh", "1b", 0, 0, 0.5], ["Rh", "1d", 0.5, 0.5, 0.5], ["Rh", "2e", 0, 0.5, 0.5], ["Rh", "2f", 0, 0.5, 0], ["Rh", "8r", 0.2526, 0.2526, 0.254]], "relaxed_in": "r²SCAN", "starting_structure": "a calculated one from the Alexandria database"}, "values": {"mean_charges_e": {"Hf": 1.76, "Cr": 1.02, "Rh": -0.2}, "charges_of_unlike_sites_e": {"Rh1": 0.01, "Rh2": 0.02, "Rh3": -0.04, "Rh4": -0.44, "Rh5": -0.23}, "mean_basin_volumes_Å3": {"Hf": 11.3, "Cr": 9.9, "Rh": 14.5}}, "ground_state": {"method": "r²SCAN", "program": "our DFT code", "energy_above_hull_meV_per_atom": 31, "magnetic_order": "antiferromagnetic"}, "run_times": {"this_property": ["Our DFT code, r²SCAN single point with Bader charges (32 atoms, 384 k-points, spin-polarised): 3.0 min on 16 vCPUs (Intel Xeon)."]}}